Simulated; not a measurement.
{"formula": "C32H26N2O2S4", "space_group": "P-1", "property": "refractive index and optical absorption", "method": {"name": "r²SCAN+rVV10 by independent particles, moved to HSE06's gap, without excitons, local fields, phonons or spin–orbit coupling", "program": "dft", "known_error": "In our tests on three crystals of molecules or rare-gas atoms the refractive index was 6 to 9% too high, partly because their relaxed cells are denser than the measured ones."}, "notes": ["Local fields, which are strong in a molecule or a molecular ion, would lower the index most along its bonds, and can halve the birefringence, though they hardly changed a carbonate's.", "The onsets rest on HSE06's gap, which is too narrow in such crystals, and leave out excitons, which lower a real edge and so take back much of that error, or reverse it. In our two tests, that gap lay 0.3 and 0.4 eV above the measured edge of absorption.", "Coordinates of k are in the reciprocal axes of the conventional cell."], "caution": "The crystal's structure or ground state is in some doubt; see the notes after the results.", "values": {"refractive_index_at_long_wavelengths": 2.12, "electronic_permittivity": 4.49, "refractive_index_at_589_nm": 2.86, "refractive_index_at_589_nm_by_polarisation": {"at 29° from b": 1.53, "at 30° from a": 2.24, "at 19° from c": 4.14}, "birefringence_at_long_wavelengths": 0.852, "birefringence_at_589_nm": 2.605, "abbe_number": null, "onset_of_direct_absorption_at_1_per_μm_eV": 1.33, "onset_above_band_gap_eV": 0.01, "onset_of_direct_absorption_at_10_per_μm_eV": 2.22, "direct_absorption_at_589_nm_per_μm": 0, "efficiency_of_an_ideal_solar_cell_0.5_μm_thick_by_direct_absorption_percent": 18.1}, "structure": {"cell": {"a": 7.295, "b": 7.836, "c": 11.715, "alpha": 88.25, "beta": 82.59, "gamma": 83.8}, "sites": [["C", "2i", 0.0107, 0.0299, 0.0522], ["C", "2i", 0.0116, 0.4264, 0.8891], ["C", "2i", 0.0233, 0.3529, 0.7779], ["C", "2i", 0.0931, 0.1045, 0.2433], ["C", "2i", 0.1302, 0.621, 0.285], ["C", "2i", 0.138, 0.8633, 0.8789], ["C", "2i", 0.1564, 0.4752, 0.0651], ["C", "2i", 0.1678, 0.399, 0.9516], ["C", "2i", 0.1877, 0.2539, 0.7324], ["C", "2i", 0.2061, 0.7239, 0.6889], ["C", "2i", 0.2905, 0.5266, 0.239], ["C", "2i", 0.304, 0.4544, 0.1301], ["C", "2i", 0.3185, 0.84, 0.6078], ["C", "2i", 0.3263, 0.299, 0.9032], ["C", "2i", 0.3363, 0.2271, 0.7945], ["C", "2i", 0.4456, 0.7404, 0.5143], ["H", "2i", 0.1208, 0.6514, 0.6425], ["H", "2i", 0.1182, 0.6791, 0.3689], ["H", "2i", 0.1936, 0.2003, 0.6477], ["H", "2i", 0.221, 0.9325, 0.5685], ["H", "2i", 0.295, 0.6345, 0.7365], ["H", "2i", 0.3675, 0.6639, 0.4652], ["H", "2i", 0.4093, 0.5081, 0.2864], ["H", "2i", 0.4005, 0.9112, 0.6578], ["H", "2i", 0.4334, 0.3807, 0.0978], ["H", "2i", 0.446, 0.2749, 0.9494], ["H", "2i", 0.4629, 0.1506, 0.7595], ["H", "2i", 0.4474, 0.346, 0.4502], ["H", "2i", 0.5152, 0.8286, 0.454], ["O", "2i", 0.2901, 0.8154, 0.9078], ["N", "2i", 0.0802, 0.824, 0.7752], ["S", "2i", 0.1905, 0.1143, 0.3611], ["S", "2i", 0.2056, 0.9919, 0.1224]], "relaxed_in": "r²SCAN+rVV10", "starting_structure": "a measured one from the Crystallography Open Database"}, "ground_state": {"method": "r²SCAN+rVV10", "program": "dft", "energy_above_hull_meV_per_atom": 157, "magnetic_order": "none"}, "notes_on_the_results": {"notes": ["Every transition is moved up by 0.47 eV, which makes the least direct gap 1.32 eV, as in HSE06. That is also its band gap.", "The transition across r²SCAN+rVV10's least direct gap, at the zone-boundary point k = (0.5, 0, 0), is weak: its Kane energy 2|p|²/m is 0.09 eV, as a mean over polarisations. The first transition at that point whose mean Kane energy is 1 eV or more lies 1.03 eV higher.", "Some polarisation reaches 1 per μm at 1.32 eV, and each has done so by 2.46 eV. But they don't all reach it at once until 3.10 eV.", "Up to 8 eV, the mean ε₂, smoothed by 0.1 eV, has 7 peaks, of which the lowest in energy and the most prominent are 0.87 at 1.4 eV, 8.4 at 2.3 eV, 2.9 at 4.4 eV and 3.9 at 5.6 eV.", "The mean index doesn't rise from 656 nm to 486, where it is 2.45 and 1.49, so it has no Abbe number.", "Sunlight (AM1.5G) offers 35.5 mA/cm² above the band gap of 1.32 eV, of which a film 500 nm thick on a mirror, with no reflection at its front, absorbs 19.6. With only the radiative loss of a perfect absorber with that gap, a film's efficiency would be 18.1%.", "The remaining notes are on the crystal's structure and ground state.", "Its volume ends 7% smaller than in the measured structure from which it began. The calculation leaves out thermal and zero-point expansion.", "In our tests on crystals of molecules, so narrow a gap in r²SCAN+rVV10 was typically 25 to 40% narrower than HSE06's, which may itself be too narrow."]}, "run_times": {"this_property": ["HSE06 single point with band energies (66 atoms, 18 k-points, bands at 6 k-points): 41 s on 32 vCPUs (Intel Xeon).", "r²SCAN+rVV10 single point with independent-particle optics (66 atoms, 60 k-points, 260 bands, k·p interpolation between the k-points): 57 s on 16 vCPUs (AMD EPYC).", "r²SCAN+rVV10 single point with independent-particle optics (66 atoms, 60 k-points, 1 k-point for the optics, 79 empty bands): 37 s on 16 vCPUs (AMD EPYC).", "Together these used 47 vCPU-minutes."]}}